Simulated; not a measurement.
{"formula": "CaCu2SiSe4", "space_group": "I-42m", "property": "band gap under pressure", "method": {"name": "r²SCAN, from cells of slightly less and more volume with the shape and atoms relaxed, at 0 K", "program": "dft", "known_error": "In our tests of r²SCAN on nine mostly stiff crystals without moments, the gap's dE/d ln V was on average 1.0 eV from the measured one and its dE/dP 7 meV per GPa, though a soft crystal's error per GPa can be many times that."}, "notes": ["The remaining notes are on the crystal's structure and ground state.", "r²SCAN puts Cu's and Ag's filled d levels too high, so such a compound's gap is typically 0.6 to 1.1 eV too narrow, and can close."], "values": {"gap_slope_with_pressure_meV_per_GPa": 79.9, "gap_slope_with_log_volume_eV": -3.84, "least_direct_gap_slope_with_log_volume_eV": -4.39, "hydrostatic_bulk_modulus_GPa": 48.0}, "structure": {"cell": {"a": 6.155, "c": 9.747}, "sites": [["Ca", "2a", 0, 0, 0], ["Cu", "4d", 0, 0.5, 0.25], ["Si", "2b", 0, 0, 0.5], ["Se", "8i", 0.2103, 0.2103, 0.3605]], "relaxed_in": "r²SCAN", "starting_structure": "a calculated one from the Alexandria database"}, "ground_state": {"method": "r²SCAN", "program": "dft", "energy_above_hull_meV_per_atom": 64, "band_gap_eV": 1.54, "magnetic_order": "none"}, "notes_on_the_results": {"notes": ["With 2% less and more volume (steps of 0.02 in ln V), and the shape and atoms relaxed, the pressure changes by +0.95 and −0.97 GPa, which is a bulk modulus of 48.0 GPa. Each 1% of volume changes a by −0.06% and c by 1.13%.", "The r²SCAN gap changes by +77 meV when squeezed and by −76 meV when stretched, so dE/d ln V is −3.84 eV and dE/dP is 79.9 meV per GPa.", "The least direct gap changes by +89 meV when squeezed and by −87 meV when stretched, so its dE/d ln V is −4.39 eV and its dE/dP is 91.5 meV per GPa."]}, "run_times": {"this_property": ["r²SCAN relaxation in a fixed cell, 7 runs (8 atoms, 200 k-points): from 17 s (1 step) to 34 s (3 steps) on 4 vCPUs (AMD EPYC), summing to 2.8 min.", "r²SCAN single point with band energies, 3 runs (8 atoms, 75 k-points, bands at 38 k-points): 13 to 18 s each on 4 vCPUs (AMD EPYC), summing to 45 s.", "Together these used 14 vCPU-minutes."]}}